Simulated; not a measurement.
{"formula": "AgAuF7", "space_group": "Pnma", "property": "dielectric response", "method": {"name": "r²SCAN finite displacements for the vibrations and the Born charges, by forces and Berry phases, and HSE06 perturbation theory for the electronic permittivity, at 0 K, in its magnetic order", "program": "dft", "known_error": "In our tests of this method on magnetic insulators in which HSE06 gave a value, most of them with a U, the electronic permittivity was typically 5% from the measured one (12 crystals, whose mean errors reached 10%), and the static one typically 7% (15, many measured at room temperature, whose mean errors reached 21%), but no tested crystal had a moment on a 4d or 5d metal."}, "notes": ["Perturbation theory here doesn't take r²SCAN with spin, so the electronic permittivity is HSE06's, on the same structure.", "The indices and the reflectance, at normal incidence, hold well below the gap and above the vibrations, and the polarisability is by Clausius and Mossotti's relation. A single permittivity is a mean over directions, and the single index and the reflectance follow from the mean electronic permittivity. The principal indices are listed lowest first, and the birefringence is their spread.", "Tensors have x along a and y in the plane of a and b, and a Born tensor is that of the atom at its site's listed position, with a row for each direction of the field. An element's sites are numbered in the structure's order.", "The listed frequencies are harmonic, at Γ and transverse, with each degenerate set given once, and a negative one is imaginary. Stability away from Γ wasn't calculated.", "The values leave out spin–orbit coupling.", "The remaining notes are on the crystal's structure and ground state.", "r²SCAN can choose the wrong magnetic order, or give one to a crystal that really has none."], "caution": "Some of these results are doubtful; see the notes after them.", "values": {"static_permittivity": 4.61, "electronic_permittivity": 3.11, "ionic_permittivity": 1.5, "refractive_index": 1.76, "principal_refractive_indices": [1.642, 1.693, 1.94], "birefringence": 0.298, "reflectance_below_the_gap": 0.076, "electronic_polarisability_Å3_per_formula_unit": 13.7, "static_permittivity_tensor": [[5.79, 0, 0], [0, 3.55, 0], [0, 0, 4.48]], "electronic_permittivity_tensor": [[3.76, 0, 0], [0, 2.69, 0], [0, 0, 2.87]], "born_charges_e": [{"site": "Ag", "mean": 2.59, "tensor": [[4.04, 0, -0.26], [0, 1.42, 0], [0.21, 0, 2.3]]}, {"site": "Au", "mean": 3.0, "tensor": [[3.05, 0, 0.23], [0, 2.76, 0], [0.08, 0, 3.19]]}, {"site": "F1", "mean": -0.76, "tensor": [[-1.33, 0, -0.7], [0, -0.34, 0], [-0.68, 0, -0.62]]}, {"site": "F2", "mean": -0.57, "tensor": [[-1.11, 0, 0.32], [0, -0.22, 0], [0.47, 0, -0.39]]}, {"site": "F3", "mean": -1.34, "tensor": [[-3.16, 0, -0.13], [0, -0.36, 0], [0.03, 0, -0.49]]}, {"site": "F4", "mean": -0.68, "tensor": [[-0.36, -0.27, 0.23], [-0.33, -0.82, 0.61], [0.27, 0.57, -0.85]]}, {"site": "F5", "mean": -0.78, "tensor": [[-0.38, -0.2, -0.37], [-0.36, -0.81, -0.79], [-0.43, -0.45, -1.15]]}], "infrared_active_frequencies_cm-1": [44, 54, 68, 68, 71, 96, 111, 113, 118, 133, 165, 174, 186, 187, 212, 212, 227, 235, 237, 244, 256, 259, 261, 263, 273, 296, 301, 309, 438, 525, 557, 559, 563, 568, 575, 595, 605, 628, 646, 655], "permittivity_that_each_adds": [0.0, 0.16, 0.06, 0.06, 0.02, 0.0, 0.07, 0.0, 0.08, 0.06, 0.21, 0.02, 0.06, 0.0, 0.0, 0.0, 0.0, 0.02, 0.0, 0.0, 0.0, 0.0, 0.01, 0.0, 0.0, 0.05, 0.01, 0.0, 0.0, 0.3, 0.0, 0.02, 0.0, 0.0, 0.0, 0.1, 0.1, 0.04, 0.01, 0.01], "other_optical_frequencies_cm-1": [-21, -10, 32, 34, 44, 45, 49, 54, 55, 61, 64, 64, 77, 89, 95, 99, 104, 111, 113, 130, 135, 156, 159, 167, 184, 184, 185, 199, 204, 208, 209, 222, 223, 227, 228, 229, 231, 238, 240, 258, 260, 263, 265, 270, 271, 271, 302, 304, 312, 437, 525, 553, 554, 563, 564, 564, 569, 574, 599, 604, 616, 620, 622, 647, 650], "highest_polar_longitudinal_frequency_cm-1": 666}, "structure": {"cell": {"a": 7.697, "b": 7.164, "c": 10.118}, "sites": [["Ag", "4c", 0.136, 0.25, 0.2417], ["Au", "4c", 0.3078, 0.25, 0.556], ["F", "4c", 0.0371, 0.25, 0.0236], ["F", "4c", 0.0845, 0.25, 0.6331], ["F", "4c", 0.3895, 0.25, 0.1892], ["F", "8d", 0.1179, 0.5648, 0.1804], ["F", "8d", 0.2322, 0.0691, 0.4286]], "relaxed_in": "r²SCAN", "starting_structure": "a calculated one from the Materials Project"}, "ground_state": {"method": "r²SCAN", "program": "dft", "energy_above_hull_meV_per_atom": 0, "magnetic_order": "antiferromagnetic"}, "notes_on_the_results": {"notes": ["Of the 1.50 that the ions add to the mean permittivity, 0.30 comes from the vibration at 525 cm⁻¹ (kinetic energy 85% F and 15% Ag), 0.21 from that at 165 cm⁻¹ (65% Ag and 33% F) and 0.16 from that at 54 cm⁻¹ (50% F, 39% Ag and 12% Au).", "The lowest optical vibration's kinetic energy is 93% F, and the highest one's 85% F and 15% Au.", "The lowest frequency is too near zero to tell whether the crystal would distort, since for such a vibration a real one under 28 cm⁻¹ can't be told from an imaginary one.", "By site, the lowest vibration's kinetic energy is 29% F2, 24% F4, 20% F5 and 15% F1.", "Where the gap without exact exchange is narrow or closed, as it is here, HSE06's electronic permittivity can be far off.", "Whether it has a gap depends on its magnetic state, since it is a metal in at least one other that was tried.", "The structure's symmetry forbids piezoelectricity.", "For comparison, the crystal was relaxed again and calculated wholly in PBEsol, with a U of 5 eV on Ag. Its volume there is 1.9% larger. Its gap on the k-mesh is then 1.33 eV. That gives a mean electronic permittivity of 3.63 and a static one of 5.18, with the lowest vibration at 4 cm⁻¹. That relaxation, and any run in PBEsol with phonons or Berry phases, count in this record's times, but not in its values.", "The remaining notes are on the crystal's structure and ground state.", "Without a U, the gap in r²SCAN of a compound with moments on an open d shell can be several times too narrow."]}, "run_times": {"this_property": ["r²SCAN finite-difference Γ-point phonons with their ground state (36 atoms, 54 k-points, spin-polarised): 36 min on 16 vCPUs (AMD EPYC).", "r²SCAN single point with Berry-phase polarisation, 33 runs (36 atoms, 120 k-points, spin-polarised): 54 s to 3.7 min each on 16 vCPUs, summing to 62 min.", "HSE06 single point (36 atoms, 3×3×3 k-mesh, spin-polarised): 2.0 min on 16 vCPUs (AMD EPYC).", "HSE06 DFPT permittivity and Born charges with their ground state (36 atoms, 3×3×3 k-mesh, further k-points of its own for the field's response, spin-polarised): 35 min on 32 vCPUs (AMD EPYC).", "PBEsol+U single point, 3 runs (36 atoms, spin-polarised): from 13 s (24 k-points) to 26 s (72 k-points) on 16 vCPUs (AMD EPYC), summing to 53 s.", "PBEsol+U search for the lowest filling of the orbitals (36 atoms, 4 k-points, spin-polarised, light settings): 33 s on 4 vCPUs (AMD EPYC).", "PBEsol+U relaxation (36 atoms, 24 k-points, spin-polarised, 7 steps): 41 s on 16 vCPUs (AMD EPYC).", "PBEsol+U single point with band energies, 2 runs (36 atoms, 72 k-points, spin-polarised): 60 s (bands at 55 k-points) and 63 s (bands at 61 k-points) on 16 vCPUs (AMD EPYC).", "PBEsol+U DFPT Γ-point phonons, permittivity and Born charges with their ground state (36 atoms, 54 k-points, further k-points of its own for the field's response, spin-polarised): 26 min on 16 vCPUs (AMD EPYC).", "Together these used 53 vCPU-hours."]}}